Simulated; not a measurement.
{"film": "amorphous In–W oxide (In:W = 14:1)", "defect": "one H in an oxygen vacancy", "series": "Single H atoms in oxygen vacancies in amorphous In–W oxide (In:W = 14:1), from site to site", "method": "Plane-wave PAW DFT in our DFT code, at the one k-point (¼, ¼, ¼) and at the film's own fixed lattice. r²SCAN found the structures, with the middle of a smooth cutoff at 330 eV in the searches and then at 540 eV. HSE06, DD-PBE0 and HISS are single points at those structures, at 510 eV. DD-PBE0 has 1/ε∞ = 0.24 of exact exchange, by the film's calculated ε∞, and HISS is a double range-separated hybrid. An even number of electrons was relaxed without spin, and then tested for a lower magnetic state in r²SCAN, but in the hybrids' single points only at saddles with a narrow gap, and where W has about a fifth or more of r²SCAN's highest filled level. \"HSE06, relaxed\" is no single point, but has each structure converged again in HSE06. At each charge DFT relaxed starting structures about the site, and for a full shell that stayed there a learned potential proposed more. The lowest form at the site was taken, which needn't be the lowest in the cell. Where hops were searched, it then settled, step by step, into any lower minimum that it reaches with its electrons kept, either over less than 0.2 eV or, if that minimum is no hop away, by a way no higher than its lowest hop. Values are for the settled form unless they say otherwise. No search was made for single electrons on one or two W ions, which r²SCAN may not hold. Only forms with the H on metal were searched, and a hydroxyl beside trapped electrons may lie lower, as one did by 1.1 eV in r²SCAN in a cell of amorphous SnO₂. Further electrons count as the defect's if a metal within 4.2 Å of the H has a good share of them, so their trap may be a new bond beside it. Some starts at −1 moved metals, an O or the H by 1 to 3 Å to make room for one, and how fast such a form arises is unknown. The learned potential followed up only the first round of those starts, and only where that gave a new or lower form. A formation energy has the Fermi level at the conduction edge, counts O from ½O₂ and H from ½H₂ at rest, and has Kumagai and Oba's correction for a charge's images. A level (q/q′) is the Fermi level at which those charges tie. Levels are counted from the same method's conduction edge in the perfect cell, with its atoms at rest, so a negative one is in the gap and a positive one in the band. That edge is at Γ, from a 2×2×2 mesh. Electrons that spread over more than a quarter of the atoms are the band's, and give no value. Atoms' shares and charges, lengths and harmonic wavenumbers are r²SCAN's. A free energy adds the ideal gas and three modes for each atom that comes or goes, and no other change in the film's vibrations or edges. To see whether the glass itself had relaxed, each full shell's form was undone, with any missing O put back in the best of up to 25 holes. A form one hop away wasn't, and may include such a gain. It's the end of one of the lowest few hops, and others may end lower. A metal counts as bonded to O and to H within 2.65 and 2.45 Å for In and 2.55 and 2.25 Å for W. A bond to O is broken or made if it passes that by 0.15 Å on both sides. Coordinates are in Å from the O, the vacant site, the H or the middle of two H.", "film's_making": "The film is modelled by 6 cubic and periodic cells of 156 atoms, with no surface and no hydrogen of their own. They're fully oxidised (In at +3, W at +6), so no cation dopes them, and they have no carriers. A learned potential cooled each from a melt, at 30 K/ps from 1,900 to 700 K, at no pressure. Its cations began mixed at random, and cells so small can't show whether they would separate. 1 more of this film's cells was dropped for beginning to crystallise. r²SCAN relaxed the cells to zero pressure, though a cube keeps a shear stress, mostly of 1 to 2 GPa, and aged them: it put a vacancy (neutral, and +2) or a proton at each O, or a hydride beside each metal atom, relaxed, undid that and relaxed again, and kept forms that were over 0.04 eV lower with no O–O or metal–metal bond. A wider search can still find lower ones. A sputtered or ALD film isn't made so, and its structure may differ.", "known_errors": "A random sample of defects was repeated, across some tens of amorphous oxides of In or Sn with various other cations. At the same structures, 34 r²SCAN levels differed in VASP by 0.03 eV, and 70 formation energies by 0.05 (root mean squares; 2 and 4% of the gap). From each method's conduction edge, 136 levels lay on average 0.53 eV higher in r²SCAN than in the RPA with G₀W₀'s edge, and 0.38 higher in HSE06 (20 and 14% of G₀W₀'s gap). DD-PBE0's and HISS's differed from the RPA's by 2 and 4% of it (root mean squares), though their gaps are 19 and 23% wider. None of those was a one-electron level, or that of a hydroxyl's own search. The following tests are of the same methods in amorphous In–Ga–Zn oxides, and not in this film. At 34 sites r²SCAN's search was repeated with twice the effort and another seed. Of their 60 forms, 49 kept their energy within 0.05 eV. Seven came out lower, by up to 0.4 eV (about 30% of r²SCAN's gap), and four higher, by up to 0.75. Forms in five compositions were relaxed again in cells eight times as large, in r²SCAN at the lower cutoff and with no new search. Some bare vacancies then gave their electrons to the band, and fell by 0.4 to 1.5 eV (30% of r²SCAN's gap or more), so the small cell can hold forms that a film wouldn't. They were all three neutral ones whose filled level lay within 0.3 eV of the conduction edge, three of 13 from there to 0.7, and seven of nine at +1 within 0.6, but none of 13 deeper forms. With electrons kept at the defect, 39 levels moved by 0.05 eV (root mean square; 4% of that gap), and 81 formation energies by 0.06, but 20 others, in which more than five atoms move over 0.5 Å, by 0.18 (15%). Those tests were made before starts that rearrange the film were added at −1. With about twice the starts, that form's energy then stayed within 0.05 eV at 11 of 16 sites, fell at two, by up to 0.7 eV (about half of r²SCAN's gap), and rose at three, by up to 0.5. In cells eight times as large, 20 forms with two electrons trapped beside one H were relaxed again too. Five of the nine whose filled level lay over r²SCAN's conduction edge or within 0.3 eV of it gave them to the band, but none of 11 deeper ones. With their electrons kept, their levels moved by 0.05 eV (root mean square; 3% of r²SCAN's gap).", "lab_check": "Nothing that this method gives for defects in this film has been checked against measurements. Against six measured amorphous oxides with Sn or Mg, HSE06's gaps were on average 31% too narrow, and HISS's and DD-PBE0's 12 and 15% off (root mean squares). What follows is of the same method in oxides of In, Ga and Zn alone. We found no measured thermodynamic level or formation energy of this defect in an amorphous film, so those and their trends with composition are unchecked. In crystalline ZnO, r²SCAN makes H on an O site a shallow donor, as is observed. Five of hydrogen's harmonic wavenumbers in crystalline ZnO and In₂O₃ were 5.3% from measured ones in r²SCAN (root mean square, with the stretches' anharmonicity taken out), which just misses our bar of 5%. This defect's two were 8% low and 5% high. HSE06's gap of amorphous InGaZnO₄ is 21% under measured ones, and DD-PBE0's and HISS's are 8 to 9% over.", "cell": {"atoms": "In56 W4 O96", "side_Å": 12.8, "film's_density_g/cm³": 7.04}, "site": "cell 3, site 133 (In4), an O that was chosen at random, apart from its cell's others", "that_O_in_the_perfect_film": {"its_metals_(and_how_many_O_each_has)": "In at 2.17 Å (6 O), In at 2.19 Å (5 O), In at 2.20 Å (5 O), In at 2.42 Å (6 O)", "Bader_charge_e": -1.27, "electron's_potential_energy_over_the_mean_at_O_eV": -0.49, "atoms_within_3.5_Å_xyz": "O 0.00 0.00 0.00; In 0.00 -0.20 2.16; In -1.90 0.44 -1.01; In 0.73 2.07 -0.11; In 1.22 -1.91 -0.84; O 1.19 1.58 -2.15; O 0.39 2.09 2.06; O -0.80 -2.82 -1.08; O -1.02 -2.19 2.11; O -1.31 -0.52 -2.88; O 2.19 0.13 2.39; O 1.93 -2.41 1.14; O -2.19 0.31 2.47; O -2.72 1.94 0.17"}, "cell's_gap_eV": {"r²SCAN": 1.26, "HSE06": 2.24, "DD-PBE0": 2.84, "HISS": 3.19, "HSE06, relaxed": 2.32}, "calculated_static_permittivity_in_the_correction": 18.3, "charges": [{"charge": "+1", "starting_structures": "28", "hydrogen_is": "H on metal", "hydrogen": [{"nearest_O_Å": 2.63, "its_metals": "In at 1.91 Å (5 O), In at 2.06 Å (5 O)", "Bader_charge_e": -0.46}], "from_the_chosen_site_Å": 0.44, "film's_change": {"furthest_move": "O by 0.92 Å", "move_over_0.5_Å": "3 O and 2 In", "bonds_broken": "5 In–O", "bonds_made": "5 In–O"}, "atoms_within_3.5_Å_xyz": "H 0.00 0.00 0.00; In 0.22 0.11 1.89; In -1.30 0.78 -1.40; O 0.72 1.60 -1.96; O -0.75 -1.91 1.85; In 1.70 -1.98 -1.17; O -0.38 -2.61 -1.36; O 0.70 2.36 1.66; O -1.93 0.58 2.19; O -2.86 -0.79 -1.15; O -2.35 2.15 -0.24; O 2.36 0.24 2.15; In 1.12 3.10 -0.34; O -1.03 -0.37 -3.24", "H's_wavenumbers_cm⁻¹": [1272, 697, 629], "formation_energy_eV": {"r²SCAN": 3.11, "HSE06": 3.1, "DD-PBE0": 3.38, "HISS": 3.8, "HSE06, relaxed": 3.14}, "of_which_the_images'_correction_in_r²SCAN_eV": 0.02, "a_lower_form_one_hop_away": {"hop": "from H on metal to a hydroxyl", "barrier_in_r²SCAN_eV": 1.77, "formation_energy_eV": {"r²SCAN": 2.94, "HSE06": 2.82, "DD-PBE0": 3.1, "HISS": 3.68, "HSE06, relaxed": 2.87}}, "to_add_for_a_free_energy_eV": {"for its O, against 0.2 bar of O₂": {"100 °C": -0.38}, "for its H, against 0.05 bar of H₂": {"100 °C": 0.27}, "note": "Those two gases can't be in equilibrium together. In H₂, water sets a far lower potential for O, which wasn't calculated."}}, {"charge": "0", "starting_structures": "6, of which 6 gave electrons to the conduction band", "no_form": "r²SCAN found none here, and the hybrids weren't tried."}, {"charge": "−1", "starting_structures": "68, of which 49 gave electrons to the conduction band, 2 went to another place or bonding and 4 trapped their charge elsewhere in the film", "hydrogen_is": "H on metal", "hydrogen": [{"nearest_O_Å": 2.377, "its_metals": "In at 1.71 Å (4 O), In at 2.06 Å (6 O)", "Bader_charge_e": -0.4}], "trapped_electrons": {"of_the_highest_filled_level": "In with 4 O has 13% (and gains 0.49 e), In with 5 O has 12% (and gains 0.42 e), In with 4 O has 9% (and gains 0.32 e)", "closest_of_those_metals": "In–In at 2.98 Å, against 3.29 in the perfect film"}, "from_the_chosen_site_Å": 1.81, "film's_change": {"furthest_move": "O by 0.95 Å", "move_over_0.5_Å": "1 O", "bonds_broken": "5 In–O", "bonds_made": "5 In–O"}, "atoms_within_3.5_Å_xyz": "H 0.00 0.00 0.00; In 0.54 -1.45 0.73; In -0.05 0.59 -1.97; O 0.31 2.26 -0.67; O -2.15 0.24 -1.33; O 2.59 -0.61 0.73; O -1.65 -2.22 0.36; O 0.60 -1.39 -2.40; In -0.18 2.57 1.47; In -2.71 1.23 0.57; O 2.28 1.09 -2.22; O 1.09 -1.75 2.71; O 0.92 -3.35 -0.03", "H's_wavenumbers_cm⁻¹": [1891, 696, 617], "trapped_electrons'_Kohn–Sham_level_eV": {"r²SCAN": -0.55, "HSE06": -1.08, "DD-PBE0": -1.67, "HISS": -1.6, "HSE06, relaxed": -1.03}, "formation_energy_eV": {"r²SCAN": 4.76, "HSE06": 4.36, "DD-PBE0": 4.09, "HISS": 4.32, "HSE06, relaxed": 4.29}, "of_which_the_images'_correction_in_r²SCAN_eV": 0.08, "to_add_for_a_free_energy_eV": {"for its O, against 0.2 bar of O₂": {"100 °C": -0.38}, "for its H, against 0.05 bar of H₂": {"100 °C": 0.31}, "note": "Those two gases can't be in equilibrium together. In H₂, water sets a far lower potential for O, which wasn't calculated."}}], "level_(+1/−1)_from_the_conduction_edge_eV": {"r²SCAN": 0.83, "HSE06": 0.63, "DD-PBE0": 0.35, "HISS": 0.26, "HSE06, relaxed": 0.57}, "that_level_with_the_lower_forms_one_hop_away_eV": {"r²SCAN": 0.91, "HSE06": 0.77, "DD-PBE0": 0.5, "HISS": 0.32, "HSE06, relaxed": 0.71}, "stable_charge_at_the_conduction_edge,_before_any_hop": {"r²SCAN": "+1", "HSE06": "+1", "DD-PBE0": "+1", "HISS": "+1", "HSE06, relaxed": "+1"}, "those_methods_agree_on_it": true, "formation_energy_of_this_site's_vacancy_with_no_H,_before_any_settling_elsewhere,_by_charge_eV": {"+2": {"r²SCAN": 3.0, "HSE06": 3.13, "DD-PBE0": 3.69, "HISS": 4.3, "HSE06, relaxed": 3.22}, "0": {"r²SCAN": 3.94, "HSE06": 3.64, "DD-PBE0": 3.65, "HISS": 4.04, "HSE06, relaxed": 3.63}}, "energy_of_filling_it_from_H₂,_for_each_H,_with_electrons_at_the_conduction_edge_eV": {"from charge 0 to +1": {"r²SCAN": -0.83, "HSE06": -0.53, "DD-PBE0": -0.27, "HISS": -0.24, "HSE06, relaxed": -0.49}, "from charge +2 to +1": {"r²SCAN": 0.1, "HSE06": -0.03, "DD-PBE0": -0.31, "HISS": -0.5, "HSE06, relaxed": -0.08}}, "note_on_the_runs": "A run of rough relaxations has up to four, with the time of all and the steps of the longest.", "run_times": ["rough r²SCAN relaxations of a search, in our DFT code, 41 runs (156 atoms): 58 to 1,733 s each on 4 vCPUs (AMD EPYC, Intel Xeon).", "relaxations with a learned potential, and not DFT, 2 runs (156 atoms): 6 to 7 s each on one shared H100.", "r²SCAN relaxation and single point, in our DFT code, 5 runs (156 atoms): 359 to 582 s each on 8 vCPUs (AMD EPYC, Intel Xeon).", "single points in HSE06, DD-PBE0, HISS, with the search for lower states, in our DFT code, 3 runs (156 atoms): 44 to 56 s each on one H100.", "HSE06 relaxation and single point, in our DFT code, 3 runs (156 atoms): 26 to 35 s each on one H100.", "r²SCAN force constants by finite differences, in our DFT code, 3 runs (156 atoms): 246 to 351 s each on 8 vCPUs (AMD EPYC, Intel Xeon).", "the molecule O₂ in each method, in our DFT code (2 atoms): 331 s on 8 vCPUs (AMD EPYC 9755).", "the molecule H₂ in each method, in our DFT code (2 atoms): 312 s on 8 vCPUs (Intel Xeon).", "single points in r²SCAN, HSE06, DD-PBE0, HISS, with the search for lower states, in our DFT code (156 atoms): 138 s on one H100.", "single points in HSE06, with the search for lower states, in our DFT code (156 atoms): 37 s on one H100."]}